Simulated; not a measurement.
{"formula": "Cs3CaTc2O8", "space_group": "P-3m1", "property": "magnetic ground state among collinear orders", "method": {"name": "r²SCAN", "program": "dft", "known_error": "On oxides and halides that come out as metals without a U in our tests, it told rightly whether a magnet has a net moment or is an antiferromagnet in 25 of 44, and gave moments to 32 of 38 that have no magnetic order. Its competing phases and elements may have used any of our builds. Put on one zero, their energies agreed within 0.13 meV per atom in nine of ten, but about one magnetic run in fifty ended in another state."}, "notes": ["The moments are spins alone, and a site's is that within a sphere whose radius is about 0.4 of its atom's shortest bond. That holds only a third to three quarters of a 4d or 5d ion's spin.", "A label such as O1 counts that element's sites, in the structure's order.", "The polarisation is averaged over about 0.1 eV.", "Without a U, r²SCAN can turn an insulating oxide or halide with moments into a metal.", "r²SCAN can give a metal moments that are too large, or that the real one lacks, and can choose the wrong order."], "caution": "Some of these results are doubtful; see the notes after them.", "structure": {"cell": {"a": 6.259, "c": 8.272}, "sites": [["Cs", "1a", 0, 0, 0], ["Cs", "2d", "1/3", "2/3", 0.3109], ["Ca", "1b", 0, 0, 0.5], ["Tc", "2d", "1/3", "2/3", 0.7469], ["O", "2d", "1/3", "2/3", 0.9587], ["O", "6i", 0.1776, 0.8224, 0.6668]], "relaxed_in": "r²SCAN", "starting_structure": "a calculated one from the Alexandria database"}, "values": {"magnetic_order": "ferromagnetic", "kind_of_order_is_decided_in_this_method": false, "net_moment_μB_per_formula_unit": 3.0, "magnetisation_T": 0.12, "site_moments_μB": {"Tc": 0.63, "O1": 0.07, "O2": 0.09}, "spin_polarisation_at_fermi_level_percent": 100, "whole_band_gap_of_the_insulating_spin_eV": 4.02, "list_of_orders": [{"order": "parallel spins", "energy_meV_per_magnetic_atom": 0}, {"order": "spins opposed in none of the Tc–Tc pairs at 5.44 Å, none at 5.46 Å and all at 5.52 Å", "energy_meV_per_magnetic_atom": 3.4}, {"order": "spins opposed in all of the Tc–Tc pairs at 5.44 Å, none at 5.46 Å and none at 5.52 Å", "energy_meV_per_magnetic_atom": 4.9}, {"order": "spins opposed in all of the Tc–Tc pairs at 5.44 Å, all at 5.46 Å and none at 5.52 Å", "energy_meV_per_magnetic_atom": 15.2}]}, "ground_state": {"method": "r²SCAN", "program": "dft", "energy_above_hull_meV_per_atom": 58}, "notes_on_the_results": {"notes": ["By their coarse meshes of k-points, the list's energies can be several meV off.", "The magnetic order is undecided, since the lowest states are too close to rank with confidence. One of them has opposed spins and no net moment, and the values are for another.", "This is the lowest state found from 17 collinear starts. The list's distances and energies, per Tc, are from rougher runs with fewer k-points, on one structure close to the final one. With the two compared states relaxed and with the full k-points, the best other state (spins opposed in all of the pairs at 5.44 Å, none at 5.46 Å and none at 5.52 Å) lies 2.9 meV per Tc higher. The list leaves out further states, from +21 up.", "A distortion to a lower symmetry strains the crystal by up to 0.4% and shifts atoms by up to 0.02 Å, which is averaged out in the structure that is given.", "The ground state's Fermi level lies about 0.2 eV below a gap of about 0.6 eV, with 1 hole between them for every 14 atoms. It is a half-metal, with its gap in the minority spin."]}}